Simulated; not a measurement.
{"formula": "Mo2Ga2C", "space_group": "P6_3/mmc", "property": "Raman spectrum", "method": {"name": "harmonic modes at Γ, from force constants by perturbation theory in r²SCAN", "program": "The DFT code, with our own scripts for the modes and their symmetries", "known_error": "In our tests on 8 metals, half of 23 measured Raman lines were met within 2.1%, but three were 13 to 15% off."}, "notes": ["The lines' areas aren't calculated.", "The k-points can move a metal's low modes far: in our tests a denser mesh raised one by half in one metal, and made a large imaginary one real in another."], "caution": "Some of these results are doubtful; see the notes after them.", "structure": {"cell": {"a": 3.048, "c": 17.96}, "sites": [["Mo", "4f", "1/3", "2/3", 0.0652], ["Ga", "4f", "1/3", "2/3", 0.6817], ["C", "2a", 0, 0, 0]], "relaxed_in": "r²SCAN", "starting_structure": "a calculated one from the Materials Cloud three-dimensional crystals database, as copied in the data set Massive Atomic Diversity"}, "values": {"lines_allowed_by_symmetry": 6, "strongest_line_cm-1": null, "strongest_line_percent_of_area": null, "strongest_line_efficiency_1e-9_per_cm_per_sr": null, "total_efficiency_1e-9_per_cm_per_sr": null, "lines": [{"frequency_cm-1": 72, "symmetry": "E2g", "kinetic_energy_and_motion": "Ga 99%"}, {"frequency_cm-1": 79, "symmetry": "E1g", "kinetic_energy_and_motion": "Ga 100%"}, {"frequency_cm-1": 185, "symmetry": "E2g", "kinetic_energy_and_motion": "Mo 99%"}, {"frequency_cm-1": 185, "symmetry": "E1g", "kinetic_energy_and_motion": "Mo 100%"}, {"frequency_cm-1": 242, "symmetry": "A1g", "kinetic_energy_and_motion": "Ga 50%, Mo 50%"}, {"frequency_cm-1": 319, "symmetry": "A1g", "kinetic_energy_and_motion": "Mo 50%, Ga 50%"}], "optical_modes_by_where_symmetry_allows_them": {"Raman": "2A1g + 2E1g + 2E2g", "infrared": "2A2u + 2E1u", "neither Raman nor infrared": "2B1g + 3B2u + 3E2u"}}, "ground_state": {"method": "r²SCAN", "program": "dft", "energy_above_hull_meV_per_atom": 22, "magnetic_order": "none"}, "notes_on_the_results": {"notes": ["In r²SCAN the crystal has no gap, so any laser would be in resonance.", "A separate calculation of its harmonic spectrum, by frozen waves, found no imaginary mode at its own wavevectors."]}, "run_times": {"this_property": ["r²SCAN DFPT Γ-point phonons with their ground state (10 atoms, 768 k-points): 5.2 min on 16 vCPUs (AMD EPYC)."]}}